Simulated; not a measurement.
{"formula": "CaAg2O4", "space_group": "I4_1/a", "property": "point defect", "of": {"defect": "Nd on Ca's site"}, "method": {"name": "r²SCAN supercell at one k-point, searched from several starting structures in PBEsol, corrected for its size, and set against HSE06's band edges, with the 4f electrons of Nd held in the core, as many as Nd³⁺ has", "program": "VASP 6.6.1, with our DFT code for the band edges and the permittivity, and pydefect 0.10.1 for the correction", "known_error": "This sort of defect wasn't checked systematically, but donors' levels deeper than 0.1 eV were 0.4 eV from measured ones on average, and anion vacancies' 0.6 eV; any level at which the 4f shell of Nd gains or loses an electron is missing, and so is any charge that needs one; formation energies were 0.5 eV off for Schottky and Frenkel pairs, nearly all in halides, and a like calculation of neutral oxygen vacancies was 0.8 eV off."}, "notes": ["Charges from +1 to −1 were calculated, in a supercell of 70 atoms whose images lie 10.1 Å apart. There, at one mean-value k-point, away from Γ, VASP relaxed ten defect structures with PBEsol, and then, with r²SCAN, the best at each charge that the defect held. A relaxation stops, often at its first step in the second functional, once it is predicted to gain under 4 meV more in the first or 8 meV in the second, and that gain is counted. One that runs out of steps may have up to 50 meV left. The size correction (after Kumagai and Oba) uses a static permittivity of 10.5 to 13.5 by axis.", "The remaining notes are on the crystal's structure and ground state.", "In our tests on oxides and fluorides of Cu or Ag that is beyond divalent, the gap in r²SCAN was typically 45 to 65% narrower than HSE06's, which may itself be too wide."], "caution": "Some of these results are doubtful; see the notes after them.", "values": {"host_band_gap_eV": 2.48, "stable_charges": [1, 0], "further_charges_may_be_stable": true, "transition_levels": [{"charges": "+1/0", "above_valence_band_eV": null, "below_conduction_band_eV": null}], "formation_energy_with_fermi_level_at_valence_band_top_eV": {"+1": -2.17, "0": null}, "formation_energy_with_fermi_level_in_mid_gap_eV": -0.92, "growth_for_these_energies": {"chemical_potentials_from_elements_at_0_K_eV": {"Nd": -8.57, "Ca": -6.1}, "in_equilibrium_with": ["solid CaAgO₂ (structure by analogy)", "solid Ag₃O from the Materials Project", "solid NdAg₂O₄ (structure by analogy)"]}, "unpaired_electrons_outside_4f_shells": {"+1": 0, "0": 1}}, "structure": {"origin_choice": 2, "cell": {"a": 5.939, "c": 10.056}, "sites": [["Ag", "8c", 0, 0, 0], ["Ca", "4b", 0, 0.25, 0.625], ["O", "16f", 0.1488, 0.0456, 0.8233]], "relaxed_in": "r²SCAN", "starting_structure": "a calculated one from the Materials Project"}, "ground_state": {"method": "r²SCAN", "program": "our DFT code", "energy_above_hull_meV_per_atom": 0, "magnetic_order": "none"}, "notes_on_the_results": {"notes": ["Aligned by the mean electrostatic potential, HSE06's valence-band top lies 0.92 eV below r²SCAN's, and its conduction-band bottom 0.26 eV above r²SCAN's, whose gap is 1.30 eV with the supercell's settings. Unless it is said below, a deep level stays put while those edges move, so its depth changes by that edge's shift.", "It isn't known whether the defect can turn negative.", "At a charge of +1, it has 8 O at 2.48 Å, where Ca had 8 O at 2.47 to 2.50 Å. At a charge of 0 the defect has the localised electron. 30% of its orbital is on one Ag, with 38% in all on four O nearby. The Ag's 4 bonds to O, of 2.00 Å, lengthen by 0.07 Å.", "By these energies the crystal can't form from O₂ at 1000 K and 1 bar (−1.10 eV for O), so the growth that needs the least of that gas is taken, whether or not it is the best.", "The following capture's numbers are only for information, and aren't settled, since the energy of one of its two charges isn't. At a charge of 0 the defect can capture a hole from the valence-band top, which frees 2.25 eV. The atoms then move, by 1.2 amu^½ Å in mass-weighted distance, and give 0.29 eV to phonons, so the emission peaks at 1.96 eV. Of that relaxation, 0.08 eV is the correction for the cell's size, mostly for the ions' polarisation beyond it. The motion and its forces are only those within the cell. By the forces that set off that motion, the phonons' mean energy is 53 meV, and so the Huang–Rhys factor is 5.4. That makes the band 0.29 eV wide at half its height in the cold, and 0.33 eV at 300 K. The two states' parabolas cross 3.4 eV up, which is the classical barrier to capture without light. Any error in HSE06's gap passes into these energies.", "The 4f electrons of Nd are held in the core, so any band edge, level or trapping that they would bring is left out. At a charge of −1 the extra electrons spread widely from each of the search's usual starting structures that settled in PBEsol, whose conduction band lies too low. So four distorted starting structures were relaxed again at a k-point where that band lies 0.23 eV higher. None gave a settled structure with those electrons localised in the gap. A DX centre isn't ruled out.", "At a charge of 0 the electron is loosely trapped. In our tests such ones came out up to 1.1 eV deeper than in HSE06, so that charge's energy and levels aren't settled.", "These numbers aren't settled, and are only for information. With the Fermi level at the valence-band top, the formation energy came out at 0.08 eV at a charge of 0. A localised carrier's energy is from an orbital of the distorted cell without it, and moves with its band edge from r²SCAN to HSE06. Counted from the valence-band top, the runs put the level (+1/0) at 2.25 eV.", "With the Fermi level less than 2.17 eV above the valence-band top its energy is below zero, so it would form until it had pushed the Fermi level back.", "Only the nearest neighbours are listed, so longer bonds may be left out. HSE06 often makes so wide a gap too narrow, by a few tenths of an eV or, in the widest, by over 2 eV, so levels may lie further from one edge or both than is given, and one just inside the true gap may be missed. The edges' error also passes into the formation energies of charged states, and of those with a shallow or localised carrier.", "The remaining notes are on the crystal's structure and ground state.", "Learned potentials relaxed some other structures of this formula and put them higher, and DFT didn't calculate them, so one may still be lower."]}, "run_times": {"this_property": ["Our DFT code, r²SCAN single point (14 atoms, 4×4×4 k-mesh): 6 s on 4 vCPUs (Intel Xeon Platinum 8488C).", "Our DFT code, HSE06 single point with band energies (14 atoms, 5×5×5 k-mesh, bands at 2 k-points): 89 s on 16 vCPUs (Intel Xeon).", "Our DFT code, r²SCAN single point with band energies (14 atoms, 5×5×5 k-mesh, bands at 4 k-points): 15 s on 4 vCPUs (Intel Xeon).", "Our DFT code, r²SCAN DFPT Γ-point phonons, permittivity and Born charges with their ground state (14 atoms, 128 k-points, further k-points of its own for the field's response): 41 s on 16 vCPUs (AMD EPYC).", "pydefect, finite-size charge corrections, 13 runs: 2 to 4 s each on 4 vCPUs (AMD EPYC), summing to 38 s.", "Its runs, timed or not, include those on the perfect crystal, and any on an element, but not those behind its hull of competing phases."]}}